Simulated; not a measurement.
{"formula": "Ga3AlAs4", "space_group": "P-43m", "property": "a dopant's or impurity's charge states, levels and formation energy", "of": {"defect": "interstitial P"}, "series": ["Guests between the atoms in Ga3AlAs4 (P-43m)", "P between the atoms in different crystals"], "results": {"r²SCAN": {"method": {"name": "r²SCAN supercell at one k-point, searched from several starting structures in PBEsol, with more supplied afterwards, corrected for its size, and set against HSE06's band edges, with the energies of the states that are stable or nearly so from a larger supercell of 96 atoms at four k-points", "program": "VASP 6.6.1 for the supercells and the alignment of the band edges, and our DFT code for the host's permittivities, gap in HSE06 and competing phases, with our own scripts for the search, the relaxations and the size correction", "known_error": "As it's run here, against 10 measured levels of interstitials (all in Si or Ge), this method was 0.08 eV off on average, or 7% of the gap (18% at worst), where guessing mid-gap is 27% off. Any that it didn't find in the gap (2) count as at its edge. That passed our mark. The tests of the method as it's run here weren't blind: the calculation, and our rules for which values count, were refined after results on those cases had been seen, though nothing was fitted to them. Localised holes have come out as much as 0.8 eV too deep, which for Zn in Ga₂O₃ was 108% of the measured depth. Formation energies were checked only for 8 interstitial 3d metals in Si, and were 0.43 eV (16%) from measured ones on average, and mostly too low.", "formation_energies": "They are VASP's, all shifted by under 0.01 eV, which is our DFT code's difference from it on single points at a charge of −1, each with its own elements. That is because VASP's PAW files here are lighter."}, "values": {"host_band_gap_in_HSE06_eV": 1.67, "stable_charges": [1, 0, -1], "transition_levels": [{"charges": "+1/0", "rests_on": "the carrier's orbital in the distorted cell without it, which avoids self-interaction", "above_valence_band_eV": 0.76, "below_conduction_band_eV": 0.91}, {"charges": "0/-1", "rests_on": "the carrier's orbital in the distorted cell without it, which avoids self-interaction", "above_valence_band_eV": 0.94, "below_conduction_band_eV": 0.73, "kind": "hole localised at the defect"}], "formation_energy_with_fermi_level_at_valence_band_top_eV": {"+3": 3.16, "+2": 3.03, "+1": 2.78, "0": 3.54, "-1": 4.49}, "formation_energy_with_fermi_level_in_mid_gap_eV": 3.54, "growth_for_these_energies": {"favours_the_defect": "most", "in_equilibrium_with": ["elemental As", "solid AlAs from the Materials Project", "solid AlP from the Materials Project"]}, "unpaired_electrons": {"+1": 0, "0": 1, "-1": 0}}, "bader_charges": {"method": "Bader's partition of r²SCAN's density in our DFT code, on VASP's structures and spins, in units of e. They are usually much smaller than formal charges.", "by_the_cell's_charge": {"+1": {"guest": -0.48, "nearest_neighbours": [{"element": "Ga", "count": 1, "mean_charge": 0.74, "in_the_perfect_crystal": 0.77}, {"element": "As", "count": 2, "mean_charge": -0.79, "in_the_perfect_crystal": -1.1}]}, "−1": {"guest": -1.06, "nearest_neighbours": [{"element": "Ga", "count": 1, "mean_charge": 0.76, "in_the_perfect_crystal": 0.77}, {"element": "Al", "count": 1, "mean_charge": 2.17, "in_the_perfect_crystal": 2.1}, {"element": "As", "count": 1, "mean_charge": -0.71, "in_the_perfect_crystal": -1.1}]}}}, "second_code": {"method": "Our DFT code repeated the stable states in r²SCAN as single points on VASP's structures and spins, with its own PAW files and its own energies of the elements. It then searched each for a lower electronic state, with the spin free and the atoms held. The structures, the band edges, any change in a larger supercell and any hydrogen-like estimate are taken from the first calculation, so those aren't checked. For a localised carrier only the closed shell at its structure was repeated, since its energy is taken from that.", "levels_above_valence_band": {"(+1/0)": {"VASP_eV": 0.76, "dft_eV": 0.78, "difference_as_percent_of_the_gap": 1.0}, "(0/−1)": {"VASP_eV": 0.94, "dft_eV": 0.94, "difference_as_percent_of_the_gap": 0.0}}, "formation_energy_from_the_elements_in_mid_gap": {"VASP_eV": 3.3, "dft_eV": 3.3, "difference_as_percent": -0.1}, "search_by_charge": {"+1": "It found no state more than 0.05 eV lower.", "−1": "It found no state more than 0.05 eV lower."}}}, "HSE06": {"method": {"name": "HSE06 supercell at one k-point, with the atoms relaxed from where r²SCAN left them after a search in PBEsol, and from the structures that were supplied afterwards, and corrected for its size, with r²SCAN's changes of energy in a larger supercell of 96 atoms at four k-points", "program": "Our DFT code, after the semilocal runs in VASP 6.6.1, with our own scripts for the search, the relaxations and the size correction", "known_error": "As it's run here, against 9 measured levels of interstitials (all in Si or Ge), this method was 0.13 eV off on average, or 12% of the gap (28% at worst), where guessing mid-gap is 26% off. Any that it didn't find in the gap (2) count as at its edge. That missed our pass mark, since it lacked over a fifth of the levels. It gave no value for 1 more. The tests of the method as it's run here weren't blind: the calculation, and our rules for which values count, were refined after results on those cases had been seen, though nothing was fitted to them. It usually binds a localised hole less deeply than the study in r²SCAN does."}, "values": {"host_band_gap_eV": 1.67, "stable_charges": [1, 0, -1], "transition_levels": [{"charges": "+1/0", "above_valence_band_eV": 0.85, "below_conduction_band_eV": 0.82}, {"charges": "0/-1", "above_valence_band_eV": 0.96, "below_conduction_band_eV": 0.71}], "capture_of_a_carrier": {"charge_before": 0, "captures": "hole", "zero_phonon_line_eV": 0.85, "relaxation_energy_eV": 0.87, "mean_phonon_energy_meV": null, "huang_rhys_factor": null, "classical_barrier_to_nonradiative_capture_eV": null, "emission_peak_if_radiative_eV": null, "emission_width_at_300_K_eV": null}}}, "DD-RSH-CAM": {"method": {"name": "DD-RSH-CAM supercell at one k-point, with the atoms relaxed from where r²SCAN left them after a search in PBEsol, and from the structures that were supplied afterwards, and corrected for its size, with r²SCAN's changes of energy in a larger supercell of 96 atoms at four k-points", "program": "Our DFT code, after the semilocal runs in VASP 6.6.1, with our own scripts for the search, the relaxations and the size correction", "known_error": "As it's run here, against 9 measured levels of interstitials (all in Si or Ge), this method was 0.23 eV off on average, or 20% of the gap (54% at worst), and mostly too high, where guessing mid-gap is 26% off. Any that it didn't find in the gap (2) count as at its edge. That missed our pass mark, since it lacked over a fifth of the levels. It gave no value for 1 more. The tests of the method as it's run here weren't blind: the calculation, and our rules for which values count, were refined after results on those cases had been seen, though nothing was fitted to them. Localised holes have come out over 1 eV too deep, which for Li in MgO is over 150% of the measured depth."}, "values": {"host_band_gap_eV": 1.89, "stable_charges": [1, 0, -1], "transition_levels": [{"charges": "+1/0", "above_valence_band_eV": 0.9, "below_conduction_band_eV": 0.99}, {"charges": "0/-1", "above_valence_band_eV": 1.01, "below_conduction_band_eV": 0.88}], "capture_of_a_carrier": {"charge_before": 1, "captures": "electron", "zero_phonon_line_eV": 0.99, "relaxation_energy_eV": null, "mean_phonon_energy_meV": null, "huang_rhys_factor": null, "classical_barrier_to_nonradiative_capture_eV": null, "emission_peak_if_radiative_eV": null, "emission_width_at_300_K_eV": null}}}}, "formation_energy_from_the_elements_in_mid_gap": {"about": "The guest comes from its element at 0 K, and any atom that it replaces returns to its own, so no compound limits their chemical potentials. The Fermi level is in the middle of HSE06's gap, and each method has its own lowest charge there. The elements have r²SCAN's structures and magnetic orders in each method, but for weak moments and moves worth under 0.05 eV, and any change that r²SCAN found in a larger supercell is added in each. Unless it's noted otherwise, the r²SCAN and rev-vdW-DF2 values are VASP's, shifted by our DFT code's difference from it on single points in r²SCAN. The HSE06 value comes from the same code and supercells as its levels, with no dispersion forces. The rev-vdW-DF2 value comes from single points in VASP on r²SCAN's structures and spins, at each charge within 0.5 eV of the lowest in r²SCAN. HSE06's and rev-vdW-DF2's formation energies haven't been checked against measurements. The charge in mid-gap is 0 in r²SCAN, +1 in HSE06.", "r²SCAN": {"program": "VASP, shifted towards our DFT code", "charge": 0, "energy_eV": 3.3}, "HSE06": {"program": "our DFT code", "charge": 1, "energy_eV": 3.3, "by_charge_with_fermi_level_at_valence_band_top_eV": {"+1": 2.47, "0": 3.32, "−1": 4.28}}, "rev-vdW-DF2": {"no_value": "In r²SCAN the state in mid-gap has a localised carrier that this functional isn't expected to hold, so it wasn't run."}, "agreement": {"on_the_sign": "they agree", "spread_eV": 0.0, "spread_as_percent_of_the_mean_size": 0}}, "explaining_quantities": {"about": "These are for the first supercell, and the charges that came out stable, except those whose energy is only an estimate. Each functional relaxes from the last one's structure, and stops once it's predicted to gain under 8 meV more (16 in r²SCAN, after its first step), so distances may be a few hundredths of an Å off its own minimum, or still the last one's. One k-point can split bonds that should be equal, by as much as 6% for a soft centre in a narrow gap, and so a splitting of that size doesn't show a real distortion. A guest's move off its site may be false too. Orbitals are Kohn–Sham ones at the supercell's one k-point, which misses the band edges, and count from that functional's own valence-band top with no correction for the cell's charge, so they aren't transition levels. The nearest atoms needn't all be bonded.", "host_band_edges_on_r²SCAN's_structure_with_the_mean_potentials_aligned": {"r²SCAN": {"valence_band_top_eV": 0.0, "conduction_band_bottom_eV": 1.28}, "HSE06": {"valence_band_top_eV": -0.18, "conduction_band_bottom_eV": 1.49}}, "host_static_permittivity_in_r²SCAN_principal_values": [12.6, 12.6, 12.6], "r²SCAN": {"moments_and_shares": "within VASP's atomic spheres", "by_charge": {"+1": {"nearest_atoms_Å": {"Ga": [2.24], "As": [2.32, 2.35], "Al": [2.82]}, "largest_move_of_a_host_atom_Å": 0.87, "the_cell's_moment_μB": 0, "highest_filled_orbital": {"eV": -0.38, "percent_on_the_guest": 15}, "lowest_empty_orbital": {"eV": 1.5, "percent_on_the_guest": 15}}, "0": {"nearest_atoms_Å": {"As": [2.23], "Ga": [2.26, 3.02], "Al": [2.41]}, "largest_move_of_a_host_atom_Å": 1.08, "percent_of_the_trapped_carrier_on_the_guest": 32}, "-1": {"nearest_atoms_Å": {"Ga": [2.24], "As": [2.31, 2.99], "Al": [2.33]}, "largest_move_of_a_host_atom_Å": 1.1, "the_cell's_moment_μB": 0, "highest_filled_orbital": {"eV": 0.5, "percent_on_the_guest": 29}, "lowest_empty_orbital": {"eV": 1.96, "percent_on_the_guest": 1}}}}, "HSE06": {"moments_and_shares": "Hirshfeld's and Voronoi's, in our DFT code", "by_charge": {"+1": {"nearest_atoms_Å": {"Ga": [2.24], "As": [2.32, 2.34], "Al": [2.84]}, "largest_move_of_a_host_atom_Å": 0.89, "the_cell's_moment_μB": 0, "highest_filled_orbital": {"eV": -0.42, "percent_on_the_guest": 15}, "lowest_empty_orbital": {"eV": 1.96, "percent_on_the_guest": 5}}, "0": {"nearest_atoms_Å": {"As": [2.26], "Ga": [2.31, 2.53], "Al": [2.43]}, "largest_move_of_a_host_atom_Å": 1.32, "the_cell's_moment_μB": 1, "moment_on_the_guest_μB": 0.2, "highest_filled_orbital": {"eV": 0.05, "percent_on_the_guest": 18}, "lowest_empty_orbital": {"eV": 1.09, "percent_on_the_guest": 18}}, "-1": {"nearest_atoms_Å": {"Ga": [2.24], "As": [2.3, 2.98], "Al": [2.32]}, "largest_move_of_a_host_atom_Å": 1.09, "the_cell's_moment_μB": 0, "highest_filled_orbital": {"eV": 0.46, "percent_on_the_guest": 28}, "lowest_empty_orbital": {"eV": 2.32, "percent_on_the_guest": 1}}}}, "DD-RSH-CAM": {"moments_and_shares": "Hirshfeld's and Voronoi's, in our DFT code", "by_charge": {"+1": {"nearest_atoms_Å": {"Ga": [2.25], "As": [2.31, 2.34], "Al": [2.84]}, "largest_move_of_a_host_atom_Å": 0.89, "the_cell's_moment_μB": 0, "highest_filled_orbital": {"eV": -0.38, "percent_on_the_guest": 15}, "lowest_empty_orbital": {"eV": 2.0, "percent_on_the_guest": 2}}, "0": {"nearest_atoms_Å": {"As": [2.26], "Ga": [2.32, 2.53], "Al": [2.43]}, "largest_move_of_a_host_atom_Å": 1.32, "the_cell's_moment_μB": 1, "moment_on_the_guest_μB": 0.2, "highest_filled_orbital": {"eV": 0.07, "percent_on_the_guest": 17}, "lowest_empty_orbital": {"eV": 1.13, "percent_on_the_guest": 18}}, "-1": {"nearest_atoms_Å": {"Ga": [2.25], "As": [2.3, 2.98], "Al": [2.32]}, "largest_move_of_a_host_atom_Å": 1.09, "the_cell's_moment_μB": 0, "highest_filled_orbital": {"eV": 0.48, "percent_on_the_guest": 28}, "lowest_empty_orbital": {"eV": 2.37, "percent_on_the_guest": 2}}}}}, "structure": {"host": {"relaxed_in": "r²SCAN", "relaxed_by": "our DFT code", "cell": {"a": 5.671}, "sites": [["Ga", "3c", 0, 0.5, 0.5], ["Al", "1a", 0, 0, 0], ["As", "4e", 0.2498, 0.2498, 0.2498]], "starting_structure": "an ordered model of a disordered alloy, made by putting other elements into a structure from the Materials Project or the Crystallography Open Database and relaxing it with the learned potential PET-OMat"}, "defect_in_r²SCAN": {"supercell_vectors_Å": [[-5.671, -5.671, 5.671], [-5.671, 5.671, 5.671], [-5.671, 0.0, -11.342]], "the_16_nearest_atoms_from_the_guest_by_charge_Å": {"+1": [["Ga", 0.56, -2.13, -0.41], ["As", -0.82, 0.44, -2.12], ["As", 2.11, 0.42, 0.93], ["Al", -2.21, 1.67, -0.51], ["Ga", 0.65, 1.73, 2.44], ["As", -0.8, 3.06, 0.96], ["Ga", -2.11, -1.24, 2.26], ["As", -0.96, -3.11, 1.12], ["As", -3.56, 0.13, 0.83], ["As", -0.69, 0.13, 3.72], ["Ga", 0.74, 1.73, -3.47], ["Al", 3.54, 1.7, -0.57], ["As", 2.15, -2.85, -2.01], ["Ga", -2.16, -1.32, -3.34], ["As", 2.09, 3.07, -1.96], ["Ga", 3.42, -1.31, 2.27]], "0": [["As", -1.29, 1.81, -0.08], ["Ga", 0.87, -0.68, 1.97], ["Al", -2.05, -0.47, -1.16], ["Ga", 0.74, 2.64, -1.26], ["As", 2.27, -1.98, 0.39], ["As", -0.71, -1.91, -2.6], ["As", 2.1, 1.02, -2.5], ["Ga", 0.73, -3.24, -1.09], ["Al", 3.51, -0.39, -1.01], ["As", -0.73, -1.93, 3.25], ["As", -3.5, -1.81, 0.3], ["As", 2.15, 1.0, 3.19], ["Ga", 0.63, -0.34, -3.92], ["Ga", -2.25, 2.67, 1.93], ["Ga", -2.13, -3.27, 1.74], ["As", 2.13, 3.87, 0.34]], "-1": [["Ga", 0.76, -0.62, 2.01], ["As", -1.33, 1.88, -0.05], ["Al", -2.05, -0.45, -1.0], ["As", 2.21, -1.95, 0.48], ["Ga", 0.65, 2.74, -1.13], ["As", -0.78, -1.87, -2.55], ["As", 2.01, 1.11, -2.41], ["Ga", 0.67, -3.18, -1.03], ["Al", 3.38, -0.33, -0.93], ["As", -0.81, -1.87, 3.32], ["Ga", 0.58, -0.29, -3.85], ["As", 2.06, 1.05, 3.25], ["As", -3.57, -1.77, 0.36], ["Ga", -2.26, 2.69, 1.97], ["Ga", -2.22, -3.22, 1.81], ["As", -3.53, 1.0, -2.45]]}}}, "notes": {"on all the methods": ["Charges from +3 to −3 were calculated, in a supercell of 48 atoms whose images lie 9.8 Å apart. There, at one mean-value k-point, away from Γ, VASP relaxed 142 defect structures with PBEsol, and then, with r²SCAN, the best at each charge that the defect held. A relaxation stops, often at its first step in the second functional, once it is predicted to gain under 4 meV more in the first or 8 meV in the second (16 after its first step), and that gain is counted. One that runs out of steps may have up to 50 meV left. The size correction (after Kumagai and Oba) uses a static permittivity of 12.6. Of the structures in PBEsol, 72 began from random places, at charges of +1, 0 and −1. An earlier best structure at each such charge was also relaxed further in PBEsol, towards a tolerance of 0.2 meV. Where PBEsol left other forms near the best there, the lowest few were relaxed in r²SCAN too. Last, 15 in PBEsol began from the best structure of a nearby charge. That stage found no clearly lower state that is counted. Since the first supercell's size can decide between close structures, six more of them, at charges of +1, 0 and −1, were relaxed in r²SCAN in a larger one too. No clearly lower state came of that. After all that, two more structures were supplied, since other runs of ours suggested a lower state or a further stable charge. At +3 and +2 there were two that we had reached by relaxations, at this charge or others, from a starting structure with the guest in a host atom's place and that atom beside it. Each was relaxed in r²SCAN in the first supercell and, if it was sound there, in the larger one, which decides. That lowered r²SCAN's own state by 0.43 eV at +3 and 0.39 eV at +2. Each form that we had reached so was also tried in PBEsol at any nearby charge where it seemed promising, and only the best were supplied.", "But for what was supplied, only its likeliest places and some random ones were calculated, so a lower one may have been missed.", "A guest that takes a host atom's site, and leaves that atom between the others, can count as this defect too, but the search often misses such forms. The values aren't compared with those of the two as separate defects, which may cost less.", "Only the nearest neighbours are listed, so longer bonds may be left out.", "Every value leaves out spin–orbit coupling, which in r²SCAN narrows the host's gap by 0.10 eV (8%).", "The host was relaxed with its symmetry kept. On a coarser k-mesh that both codes took, VASP's gap with the supercell's PAW files differs from our DFT code's in HSE06 by −0.017 eV (−1.0%), and in DD-RSH-CAM by −0.084 eV (−4.5%). The conduction-band bottom is set by our DFT code's gap, so depths below it from VASP's cells would change by as much against VASP's own.", "DD-RSH-CAM's share of exact exchange comes from the electronic permittivity in r²SCAN, and wasn't made self-consistent. Fitted to the screening in the random-phase approximation on r²SCAN's bands, its inverse range is 1.20 Å⁻¹.", "The search can still miss a lower structure. In 91 settled defects of a random sample, twelve further random starting structures at each charge that they held lowered the least energy at some Fermi level by over 0.1 eV in 11, in r²SCAN's first supercell. The median of those falls was 0.4 eV (17% of the gap), and the largest 1.9 eV. Counting unstable charges too, 27 of 424 states fell by over 0.1 eV. This record's search had one more round than was tested there, and how often that still misses a structure wasn't measured.", "To scale any error here, 0.1 eV is 6% of this crystal's gap in HSE06. The tests and other runs of ours that the methods' notes cite mostly used earlier builds of the programs."], "on r²SCAN": ["Aligned by the mean electrostatic potential, HSE06's valence-band top lies 0.18 eV below r²SCAN's, and its conduction-band bottom 0.21 eV above r²SCAN's, whose gap is 1.28 eV with the supercell's settings. Unless it is said below, a deep level stays put while those edges move, so its depth changes by that edge's shift.", "With r²SCAN, VASP also relaxed the states that are stable or nearly so in a larger supercell, of 96 atoms whose images lie 13.9 Å apart, and corrected them likewise. That changed their energies by +0.14 eV at +3, +0.05 eV at +2, +0.01 eV at +1, +0.02 eV at 0, −0.06 eV at 0 with the hole trapped and −0.04 eV at −1. In that cell they and the perfect crystal were last relaxed with four k-points in place of one, which by itself changed their energies by up to 0.19 eV, except that a state with a trapped or a widely spread carrier kept one, and takes that change from a state without it. The results include those changes, while the structures and the relaxation that follows a capture are the first cell's. Any other charge takes the change of the nearest one that was repeated without a trapped carrier. Counting from the valence-band top, the first cell alone gave (+1/0) at 0.83 eV; (0/−1) at 0.93 eV.", "At the level (0/−1) the hole is localised on and around one P (one with 1 Al and 1 Ga neighbours). Its energy is taken from the orbital that it empties, in the distorted cell with that orbital filled, since r²SCAN would spread it out, and moves with the valence-band top from r²SCAN to HSE06.", "At a charge of −1, it has 1 Ga at 2.24 Å, 1 As at 2.31 Å and 1 Al at 2.33 Å, and one As atom has moved 1.1 Å away from it. At a charge of +1, it has 1 Ga at 2.24 Å and 2 As at 2.32 to 2.35 Å, and one Ga atom has moved 0.9 Å away from it. At a charge of 0 the defect has the localised hole. 32% of its orbital is on one P, with 19% on one As and 6% on one Ga nearby. The P's bond to Ga, of 2.24 Å, lengthens by 0.03 Å, and its bond to Al, of 2.33 Å, lengthens by 0.08 Å.", "At a charge of +3 it or the atoms near it can rearrange, but the best such structure that was found misses being stable by 0.38 eV where it comes nearest: it has 3 Ga at 2.39 to 2.42 Å and 1 Al at 2.41 Å, and one As atom has moved 3.1 Å away from it, and two As have formed a bond of 2.62 Å.", "These energies put the crystal 3 meV per atom above its competing phases of other formulas, which is within the functional's error, so it is taken as level with them, which narrows the chemical potentials' range or fixes them. From its element at 0 K, whatever else that would form, it costs 0.24 eV less.", "The following capture's numbers are only for information, and aren't settled, since the carrier is loosely trapped, and in an earlier test in GaN such a one's emission came out 0.8 eV too low, or 23% of its gap. At a charge of 0 the defect can capture an electron from the conduction-band bottom, which frees 0.73 eV. The atoms then move, by 1.9 amu^½ Å in mass-weighted distance, and give 0.17 eV to phonons, so the emission peaks at 0.56 eV. Of that relaxation, 0.03 eV is the correction for the cell's size, mostly for the ions' polarisation beyond it. The motion and its forces are only those within the cell. By the forces that set off that motion, the phonons' mean energy is 34 meV, and so the Huang–Rhys factor is 5.1. That makes the band 0.18 eV wide at half its height in the cold, and 0.24 eV at 300 K. The two states' parabolas cross 0.45 eV up, which is the classical barrier to capture without light. Any error in HSE06's gap passes into these energies.", "With the Fermi level at the valence-band top, the formation energy is 8.05 eV at a charge of −2 and 9.62 eV at −3. By these runs those charges are never stable, and in a larger cell the defect may not keep them.", "In GaN, two holes that spread as far over their neighbours as this one still came out about 0.2 eV too deep, or 6% of its gap, in the larger supercell. The charge 0 is stable by only 0.09 eV, which is within this method's error, so it may not be stable at all.", "The chemical potentials rest on energies at 0 K in r²SCAN, by our DFT code, of the elements, the host and any competing phases, each relaxed within its symmetry and searched for lower magnetic states in small cells. Those phases were picked from lists of known and predicted crystals by earlier calculations and learned potentials' estimates, so one may have been missed. Unmeasured cells that seem to be only the host with a little of the guest weren't counted."], "on HSE06": ["Our DFT code then relaxed the perfect cell and ten of the defect's structures in HSE06, on the same lattice. The perfect cell's atoms hardly moved. The valence-band top and the gap of 1.67 eV are HSE06's by our DFT code for the crystal's own cell, whose atoms were relaxed likewise, but on a k-mesh and with its symmetry kept. That hardly changed the gap.", "At each structure's end our DFT code searched for a lower electronic state, with the net spin free. The atoms were held in that search, so it can miss a state that is lower only once they have moved. For the states that count it found none more than 0.03 eV lower.", "Last, this hybrid relaxed the defect straight from each supplied structure. At +3 and +2 that gave the state that counts, whose gain on relaxing is from there.", "With r²SCAN, VASP also relaxed the states that are stable or nearly so in a larger supercell, of 96 atoms whose images lie 13.9 Å apart, and corrected them likewise. That changed their energies by +0.14 eV at +3, +0.05 eV at +2, +0.01 eV at +1, −0.06 eV at 0 and −0.04 eV at −1. In that cell they and the perfect crystal were last relaxed with four k-points in place of one, which by itself changed their energies by up to 0.19 eV, except that a state with a trapped or a widely spread carrier kept one, and takes that change from a state without it. HSE06 wasn't run in that cell, and its energies at those charges are given the same changes. Any other charge takes the change of the nearest one that was repeated without a trapped carrier. Where its own hole is spread and not trapped, that state takes the change of the one without it.", "As the Fermi level rises through the gap, the defect's charge goes from +1 to 0, then −1. (+1/0) lies 0.85 eV above the valence-band top and 0.82 eV below the conduction-band bottom. (0/−1) lies 0.96 eV above the valence-band top and 0.71 eV below the conduction-band bottom.", "Counting from the valence-band top, the study from r²SCAN's energies, in the same gap, has (+1/0) at 0.76 eV; (0/−1) at 0.94 eV. That study's energy at a charge of 0 isn't plain r²SCAN's, whose self-interaction tends to spread a carrier. The trapped hole's energy is taken from its orbital, as calculated in the same structure without that carrier.", "At a charge of −1, it has 1 Ga at 2.24 Å, 1 As at 2.30 Å and 1 Al at 2.32 Å, and one As atom has moved 1.1 Å away from it. At a charge of 0, with one unpaired electron and 55% of the atoms' spin on one As and one P, it has 1 As at 2.26 Å, 2 Ga at 2.31 to 2.53 Å and 1 Al at 2.43 Å, and one As atom has moved 1.3 Å away from it. At a charge of +1, it has 1 Ga at 2.24 Å and 2 As at 2.33 Å, and one Ga atom has moved 0.9 Å away from it.", "At a charge of +3 it can rearrange, but the best such structure that was found misses being stable by 0.33 eV where it comes nearest: it has 3 Ga at 2.39 to 2.42 Å and 1 Al at 2.41 Å, and one As atom has moved 3.1 Å away from it, and two As have formed a bond of 2.60 Å.", "The defect's own relaxation in HSE06 gained 0.02 eV at +3, 0.01 eV at +2, 0.01 eV at +1, 0.01 eV at 0, 0.01 eV at −1, 0.01 eV at −2 and 0.01 eV at −3. With self-interaction taken out, the study in r²SCAN traps a hole 0.94 eV from the valence-band top, at a charge of 0. Methods can differ by half an eV or more on such a carrier, even on one structure.", "At a charge of 0 the defect can capture a hole from the valence-band top, which frees 0.85 eV. The atoms then move, by 16.1 amu^½ Å in mass-weighted distance, and give 0.87 eV to phonons, which is more than that, so it gives off no light. Of that relaxation, 0.03 eV is the correction for the cell's size, mostly for the ions' polarisation beyond it. The motion and its forces are only those within the cell. Any error in HSE06's gap passes into these energies. So this capture's relaxation probably includes a step from one well to another, which one pair of parabolas doesn't describe, and no phonon energy, Huang–Rhys factor, barrier or width is given. This hybrid's light, as it's calculated here, wasn't checked against measurement. This capture's relaxation rests on one k-point in the first supercell, and has no usable check on more. ", "The charge 0 is stable by only 0.05 eV, which is within this method's error, so it may not be stable at all.", "The search can miss holes that are trapped on separate anions, and the hybrid was given a further start for them only where its notes say so, on one choice of atoms. So a state with several holes may lie lower than any here, by some tenths of an eV or more, which would move or add levels on the valence band's side."], "on DD-RSH-CAM": ["Our DFT code then relaxed the perfect cell and ten of the defect's structures in DD-RSH-CAM, on the same lattice. The perfect cell's atoms moved by up to 0.01 Å, which gained 0.01 eV, and the defect's structures were given the same moves beforehand. The valence-band top and the gap of 1.89 eV are DD-RSH-CAM's by our DFT code for the crystal's own cell, whose atoms were relaxed likewise, but on a k-mesh and with its symmetry kept. That widened the gap by 0.01 eV. DD-RSH-CAM's share of exact exchange falls from 100% at short range to 9% at long range, which is the inverse of the crystal's electronic permittivity, and is half way between at 0.4 Å.", "At each structure's end our DFT code searched for a lower electronic state, with the net spin free. The atoms were held in that search, so it can miss a state that is lower only once they have moved. For the states that count it found none more than 0.03 eV lower.", "Last, this hybrid relaxed the defect straight from each supplied structure. At +3 and +2 that gave the state that counts, whose gain on relaxing is from there.", "With r²SCAN, VASP also relaxed the states that are stable or nearly so in a larger supercell, of 96 atoms whose images lie 13.9 Å apart, and corrected them likewise. That changed their energies by +0.14 eV at +3, +0.05 eV at +2, +0.01 eV at +1, −0.06 eV at 0 and −0.04 eV at −1. In that cell they and the perfect crystal were last relaxed with four k-points in place of one, which by itself changed their energies by up to 0.19 eV, except that a state with a trapped or a widely spread carrier kept one, and takes that change from a state without it. DD-RSH-CAM wasn't run in that cell, and its energies at those charges are given the same changes. Any other charge takes the change of the nearest one that was repeated without a trapped carrier. Where its own hole is spread and not trapped, that state takes the change of the one without it.", "As the Fermi level rises through the gap, the defect's charge goes from +1 to 0, then −1. (+1/0) lies 0.90 eV above the valence-band top and 0.99 eV below the conduction-band bottom. (0/−1) lies 1.01 eV above the valence-band top and 0.88 eV below the conduction-band bottom.", "Counting from the valence-band top, the study from r²SCAN's energies, in HSE06's gap of 1.7 eV, has (+1/0) at 0.76 eV; (0/−1) at 0.94 eV. That puts (+1/0) 0.91 eV and (0/−1) 0.73 eV below HSE06's conduction-band bottom. That study's energy at a charge of 0 isn't plain r²SCAN's, whose self-interaction tends to spread a carrier. The trapped hole's energy is taken from its orbital, as calculated in the same structure without that carrier.", "At a charge of −1, it has 1 Ga at 2.25 Å, 1 As at 2.30 Å and 1 Al at 2.32 Å, and one As atom has moved 1.1 Å away from it. At a charge of 0, with one unpaired electron and 54% of the atoms' spin on one As and one P, it has 1 As at 2.26 Å, 2 Ga at 2.32 to 2.53 Å and 1 Al at 2.43 Å, and one As atom has moved 1.3 Å away from it. At a charge of +1, it has 1 Ga at 2.25 Å and 2 As at 2.33 Å, and one Ga atom has moved 0.9 Å away from it.", "At a charge of +3 it can rearrange, but the best such structure that was found misses being stable by 0.11 eV where it comes nearest: it has 3 Ga at 2.39 to 2.42 Å and 1 Al at 2.40 Å, and one As atom has moved 3.1 Å away from it, and two As have formed a bond of 2.60 Å.", "The defect's own relaxation in DD-RSH-CAM gained 0.02 eV at +3, 0.01 eV at +2, 0.01 eV at +1, 0.01 eV at 0, 0.01 eV at −1, 0.01 eV at −2 and 0.02 eV at −3. With self-interaction taken out, the study in r²SCAN traps a hole 0.94 eV from the valence-band top, at a charge of 0. Methods can differ by half an eV or more on such a carrier, even on one structure.", "At a charge of +1 the defect can capture an electron from the conduction-band bottom, which frees 0.99 eV. The atoms then move, by 16.3 amu^½ Å in mass-weighted distance. Any error in DD-RSH-CAM's gap passes into these energies. With the atoms held, the captured electron's level lies near its band as the supercell's own run has that, which needn't be at the edge from which these energies count. So it may be mixed with that band's states, which would weaken the forces, and the relaxation energy, the phonons' energy, the Huang–Rhys factor, the barrier and any emission aren't settled. This hybrid's light, as it's calculated here, wasn't checked against measurement. This capture's relaxation rests on one k-point in the first supercell, and has no usable check on more. ", "The charge 0 is stable by only 0.05 eV, which is within this method's error, so it may not be stable at all.", "The search can miss holes that are trapped on separate anions, and the hybrid was given a further start for them only where its notes say so, on one choice of atoms. So a state with several holes may lie lower than any here, by some tenths of an eV or more, which would move or add levels on the valence band's side."]}, "run_times": ["HSE06 single point, with a search for lower states, in our DFT code, 2 runs (48 to 49 atoms): 113 to 127 s each on 8 vCPUs (AMD EPYC).", "HSE06 relaxation, with a search for lower states, in our DFT code, 9 runs (48 to 49 atoms): 70 to 932 s each on 8 vCPUs (AMD EPYC, Intel Xeon).", "HSE06 band edges of the host in our DFT code (8 atoms): 5 s on 16 vCPUs (AMD EPYC).", "HSE06 relaxation of the host's own cell in our DFT code (8 atoms): 14 s on 8 vCPUs (AMD EPYC).", "HSE06 band edges of the host in our DFT code (8 atoms): 12 s on 8 vCPUs (AMD EPYC).", "DD-RSH-CAM single point, with a search for lower states, in our DFT code, 2 runs (48 to 49 atoms): 141 to 276 s each on 8 vCPUs (AMD EPYC).", "DD-RSH-CAM relaxation, with a search for lower states, in our DFT code, 9 runs (48 to 49 atoms): 105 to 1,071 s each on 8 vCPUs (AMD EPYC, Intel Xeon).", "DD-RSH-CAM band edges of the host in our DFT code (8 atoms): 8 s on 16 vCPUs (AMD EPYC).", "DD-RSH-CAM relaxation of the host's own cell in our DFT code (8 atoms): 29 s on 8 vCPUs (Intel Xeon).", "DD-RSH-CAM band edges of the host in our DFT code (8 atoms): 76 s on 8 vCPUs (Intel Xeon).", "HSE06 relaxation, with a search for lower states, in our DFT code, 2 runs (49 atoms): 19 to 38 s each on one H100.", "DD-RSH-CAM relaxation, with a search for lower states, in our DFT code, 2 runs (49 atoms): 22 to 28 s each on one H100.", "HSE06 single point of a reference in our DFT code (4 atoms): 9 s on 8 vCPUs (AMD EPYC).", "r²SCAN single point, with a search for lower states, in our DFT code, 4 runs (48 to 49 atoms): 27 to 38 s each on 8 vCPUs (AMD EPYC).", "r²SCAN single point of a reference in our DFT code (4 atoms): 3 s on 8 vCPUs (AMD EPYC)."]}